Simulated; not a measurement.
{"material": "amorphous SiO₂/largely crystalline HfO₂ with an oxide layer of U, at 10.9×10¹⁴ cations/cm²", "family": "thinner and thicker dipole layers between amorphous silica and largely crystalline hafnia", "design": {"dopant": "U", "codopant": null, "share": 50, "cations": 12}, "added_cations_1e14_per_cm2": {"U": 10.88}, "method": "Learned potentials made this structure. NEP89 quenched the two films, and PET-MAD relaxed them, and then, with every mass set to 25 u, melted the middle of the stack at 5000 K, held it at 3200 K for 4.5 ps, cooled it to 1400 K in 9 ps and then to 100 K, and relaxed it. r²SCAN at 500 eV (PAW, Γ point, dipole correction) then relaxed it for up to 12 steps, towards 0.12 eV/Å. Atoms tagged 0 stayed where the potentials put them, and those tagged 2 moved as one body. The undoped stacks' and crystalline oxides' values were calculated beforehand in the DFT code, with the same PAW files. A threshold shift is the vacuum step of a blank, which is the same stack with a layer of HfO₂, less this stack's. The blank's layer has as many cations as this one. What HSE06 adds to the blank is taken from a blank with eight. No cell was tested for whether bonds still join the silica to the hafnia.", "check_against_measurements": "At this dose the method failed its check. With La, Al and Y, mean shifts from the blank were 0.37 V off, where predicting no shift gives 0.29, though the three came out in the measured order. From the stack with no layer, which wasn't the check's zero, they were 0.20 V off. The measured values were interpolated or scaled from other doses, and the other elements and quantities are unchecked at this one. No measured shift was compared for U.", "limits": "There is no silicon channel, gate metal or fixed charge, and the layer was put at the interface by hand. The potentials have no explicit long-range electrostatics. PET-MAD's energies favour large dipoles more than r²SCAN's do, so it probably exaggerates differences between layers. The slab's free faces can set its gap. The melt's height is fixed by an assumed volume for each oxide, which the added thickness mostly repeats.", "note": "This is one small glass. Its step scatters from glass to glass by 0.6 to 1.2 V, depending on the layer, so only the mean of many is a prediction. A state's shares are as the DFT code divides it among the atoms, and another division would give other shares.", "zero_of_the_shifts": "The blank only adds HfO₂ to HfO₂, which should shift nothing, yet its vacuum step lies 0.41 ± 0.05 V from that of the stack with no layer, for an unknown cause. So the zero of these shifts is unsure by about that much, and those from the blank were mostly more negative than the measured ones. This layer's mean shift is negative from the blank and positive from the stack with no layer, so the calculation doesn't show which way it moves a threshold.", "threshold_shift_of_all_cells_V": {"mean": -0.301, "standard_error": 0.068, "cells": 117, "mean_from_the_stack_with_no_layer": 0.096}, "r2SCAN": {"vacuum_step_hafnia_less_silica_eV": -1.711, "slab_gap_eV": 1.511, "highest_filled_state_shares": {"O": 0.95, "Si": 0.0, "Hf": 0.04, "U": 0.01}, "lowest_empty_state_shares": {"O": 0.11, "Si": 0.0, "Hf": 0.01, "U": 0.88}, "threshold_shift_V": -0.612, "largest_force_left_eV_per_angstrom": 0.163, "dopants": {"U": {"effective_coordination_number": 3.85, "oxygen_bond_angstrom": 1.974, "share_of_its_oxygens_on_Si": 0.3, "share_of_its_oxygens_on_Hf": 0.28}}, "Si_O_Si_bridges": 40, "oxygens_on_one_Si": 16, "O_O_bonds": 0}, "structure_from_the_learned_potentials": {"cell_angstrom": [10.5, 10.5, 33.0], "elements": "O O O O O Si Si O Si Si Si Si O O O O O O Si O O O Si O Si Si O Si Si O O O O O O Si O O O O Si O O O O Si Si Si O O O Si Si Si O O O O O O O Si O O O Si O O Si Si O O Hf Hf O Hf Hf O Hf O O O O O Hf O O O O Hf O O Hf Hf Hf Hf Hf O Hf O O Hf Hf O O O O O O O O Hf O O Hf O Hf O O O O O Hf O O Hf O O O O O Hf O O O O Hf O Hf O O O Hf O O O O O O O O O O O O U O O O O O O U O O O O U O O U O O U O O U O O U O O U U U O U O O U O O", "tags": "111000101010110100111100010011000101110011101011010100111101110001110000212121122211121111122121111122212111222222222221211111122122211121121222111111111111111111111111111111111111111111111111", "positions_angstrom": [[2.167, 0.082, 11.293], [1.893, 7.766, 10.555], [9.351, 4.831, 13.242], [3.056, 2.138, 5.479], [9.836, 2.84, 7.772], [6.588, 8.017, 8.728], [4.76, 8.596, 12.323], [6.633, 6.939, 7.524], [3.1, 8.282, 9.629], [5.746, 5.693, 7.036], [3.119, 10.26, 14.568], [9.728, 3.36, 6.217], [10.304, 8.756, 9.484], [1.679, 9.555, 14.921], [7.892, 8.933, 8.574], [10.294, 1.013, 12.549], [4.562, 0.267, 6.646], [6.863, 2.815, 7.712], [5.95, 6.258, 11.321], [6.684, 8.953, 14.972], [5.435, 3.296, 13.891], [6.435, 7.259, 10.141], [1.737, 2.535, 6.313], [1.404, 1.349, 7.389], [3.181, 6.99, 6.892], [0.196, 5.205, 10.238], [0.522, 5.616, 8.721], [4.098, 9.515, 7.513], [0.338, 8.012, 10.807], [6.55, 9.488, 17.51], [2.936, 9.624, 8.664], [5.341, 8.984, 8.402], [10.031, 4.957, 6.342], [10.474, 8.884, 12.1], [1.696, 6.51, 6.491], [9.501, 10.173, 12.22], [4.183, 8.568, 10.807], [0.034, 4.023, 15.647], [3.284, 7.019, 8.526], [5.412, 4.876, 8.398], [6.944, 9.864, 13.694], [0.618, 1.784, 9.863], [5.146, 7.0, 12.574], [1.871, 3.975, 7.081], [2.933, 1.224, 13.858], [6.883, 3.196, 6.117], [3.675, 7.726, 17.354], [1.024, 8.378, 15.847], [3.531, 8.483, 6.39], [2.879, 2.752, 16.403], [0.426, 2.668, 5.357], [6.415, 8.272, 16.404], [5.512, 3.273, 8.512], [0.095, 1.511, 8.344], [10.178, 6.557, 10.97], [4.774, 0.722, 11.433], [1.684, 4.701, 10.696], [1.239, 3.336, 12.797], [6.562, 4.777, 5.988], [3.071, 4.533, 14.214], [9.462, 4.22, 10.653], [9.054, 9.748, 9.303], [9.449, 0.382, 8.246], [4.343, 6.039, 6.312], [8.344, 2.953, 5.509], [8.488, 4.438, 11.962], [5.76, 2.793, 10.02], [6.253, 9.237, 12.361], [0.892, 5.282, 7.182], [4.426, 1.811, 6.27], [4.299, 2.592, 7.693], [5.72, 2.302, 5.422], [7.332, 1.719, 27.213], [0.35, 2.684, 23.556], [2.079, 0.576, 27.632], [0.327, 7.987, 23.507], [3.831, 1.726, 27.213], [1.881, 4.89, 17.518], [9.166, 0.172, 22.235], [2.076, 5.829, 27.64], [0.328, 2.979, 25.634], [9.079, 8.269, 27.582], [2.108, 4.104, 23.99], [9.133, 0.269, 20.084], [3.889, 2.843, 23.446], [5.584, 0.575, 27.636], [9.089, 6.905, 23.782], [3.754, 1.389, 21.944], [9.038, 1.604, 23.705], [7.3, 2.951, 23.523], [2.224, 9.984, 20.303], [0.326, 5.504, 25.826], [3.827, 6.979, 27.21], [2.053, 5.311, 22.269], [9.08, 9.637, 26.104], [3.243, 8.334, 20.151], [7.324, 8.185, 23.452], [5.596, 3.97, 24.102], [9.097, 5.471, 22.348], [7.327, 9.742, 22.063], [9.077, 5.827, 27.643], [0.328, 1.722, 27.213], [5.58, 9.64, 26.108], [7.902, 3.187, 18.659], [5.579, 5.831, 27.64], [0.258, 6.644, 21.774], [0.294, 7.138, 15.082], [5.851, 1.61, 23.245], [7.331, 0.254, 25.815], [5.578, 3.017, 27.588], [9.08, 3.014, 27.596], [2.078, 9.643, 26.104], [2.076, 8.27, 27.576], [0.328, 8.23, 25.623], [7.33, 6.976, 27.212], [0.328, 0.257, 25.818], [9.078, 4.386, 26.121], [7.338, 2.977, 25.634], [5.575, 8.272, 27.582], [5.546, 9.346, 23.943], [3.83, 8.231, 25.624], [4.882, 4.439, 16.924], [2.031, 0.202, 22.148], [2.131, 9.375, 23.887], [8.525, 9.887, 13.452], [5.432, 0.136, 21.957], [7.06, 4.514, 22.045], [7.334, 8.226, 25.626], [3.828, 5.503, 25.827], [2.047, 1.633, 23.718], [3.832, 0.257, 25.82], [5.579, 4.391, 26.118], [2.081, 3.017, 27.588], [4.906, 7.664, 16.333], [8.985, 4.189, 23.973], [3.902, 9.292, 21.972], [0.327, 6.978, 27.21], [0.262, 9.428, 22.119], [3.757, 7.956, 23.514], [9.078, 0.57, 27.634], [9.04, 9.394, 23.965], [7.331, 5.503, 25.826], [2.076, 4.39, 26.117], [3.831, 2.979, 25.631], [10.496, 8.959, 16.947], [3.872, 4.368, 22.145], [5.55, 6.883, 23.252], [3.724, 1.872, 18.623], [3.651, 2.998, 11.802], [2.01, 6.8, 23.78], [1.859, 4.975, 20.151], [5.718, 1.892, 16.76], [4.739, 5.245, 10.935], [7.411, 7.09, 16.795], [7.608, 4.33, 15.915], [3.102, 4.851, 12.185], [3.851, 9.202, 13.512], [8.856, 0.667, 17.442], [2.296, 7.639, 16.558], [7.635, 6.948, 21.753], [7.286, 5.507, 11.776], [3.995, 0.097, 15.909], [4.929, 0.539, 17.976], [9.602, 5.623, 17.874], [3.797, 9.09, 18.271], [0.282, 2.744, 18.893], [6.378, 0.885, 13.718], [5.964, 1.954, 11.918], [8.115, 2.248, 21.441], [0.283, 4.135, 22.199], [9.349, 2.548, 19.954], [1.537, 6.124, 12.981], [1.388, 7.609, 19.422], [8.94, 9.6, 18.272], [3.269, 6.898, 21.658], [8.652, 10.316, 10.794], [5.797, 5.937, 21.313], [7.64, 3.006, 12.136], [6.83, 5.688, 19.182], [0.61, 5.154, 14.417], [5.351, 7.561, 20.463], [4.716, 4.306, 19.706], [4.29, 2.91, 15.312], [3.318, 4.394, 18.51], [1.666, 1.691, 11.866], [9.302, 4.906, 20.308], [7.255, 4.974, 17.524], [9.04, 8.033, 19.234], [5.618, 0.302, 19.92], [0.138, 6.174, 19.358], [0.327, 1.486, 21.768], [3.716, 6.647, 18.559]]}, "structure_after_r2SCAN": {"cell_angstrom": [10.5, 10.5, 33.0], "elements": "O O O O O Si Si O Si Si Si Si O O O O O O Si O O O Si O Si Si O Si Si O O O O O O Si O O O O Si O O O O Si Si Si O O O Si Si Si O O O O O O O Si O O O Si O O Si Si O O Hf Hf O Hf Hf O Hf O O O O O Hf O O O O Hf O O Hf Hf Hf Hf Hf O Hf O O Hf Hf O O O O O O O O Hf O O Hf O Hf O O O O O Hf O O Hf O O O O O Hf O O O O Hf O Hf O O O Hf O O O O O O O O O O O O U O O O O O O U O O O O U O O U O O U O O U O O U O O U U U O U O O U O O", "tags": "111000101010110100111100010011000101110011101011010100111101110001110000212121122211121111122121111122212111222222222221211111122122211121121222111111111111111111111111111111111111111111111111", "positions_angstrom": [[2.047, -0.064, 11.277], [1.858, 7.775, 10.572], [9.364, 4.694, 13.203], [3.056, 2.138, 5.479], [9.836, 2.84, 7.772], [6.588, 8.017, 8.728], [4.754, 8.487, 12.237], [6.633, 6.939, 7.524], [3.051, 8.266, 9.611], [5.746, 5.693, 7.036], [2.936, 10.008, 14.389], [9.728, 3.36, 6.217], [10.28, 8.744, 9.514], [1.473, 9.304, 14.649], [7.892, 8.933, 8.574], [10.294, 0.93, 12.57], [4.562, 0.267, 6.646], [6.863, 2.815, 7.712], [5.971, 6.167, 11.266], [6.546, 8.774, 14.824], [5.322, 3.296, 13.6], [6.473, 7.209, 10.128], [1.737, 2.535, 6.313], [1.404, 1.349, 7.389], [3.181, 6.99, 6.892], [0.196, 5.168, 10.225], [0.522, 5.616, 8.721], [4.098, 9.515, 7.513], [0.294, 7.976, 10.833], [6.258, 9.147, 17.342], [2.936, 9.624, 8.664], [5.341, 8.984, 8.402], [10.031, 4.957, 6.342], [10.324, 8.804, 12.129], [1.696, 6.51, 6.491], [9.414, 10.142, 12.225], [4.19, 8.475, 10.739], [-0.026, 3.341, 15.249], [3.284, 7.019, 8.526], [5.412, 4.876, 8.398], [6.799, 9.836, 13.662], [0.61, 1.75, 9.862], [5.24, 6.941, 12.539], [1.871, 3.975, 7.081], [2.826, 1.011, 13.754], [6.883, 3.196, 6.117], [3.462, 7.331, 17.032], [0.852, 8.094, 15.544], [3.531, 8.483, 6.39], [2.805, 2.46, 16.268], [0.426, 2.668, 5.357], [6.202, 7.968, 16.172], [5.512, 3.273, 8.512], [0.095, 1.511, 8.344], [10.18, 6.501, 10.989], [4.733, 0.702, 11.352], [1.685, 4.663, 10.664], [1.184, 3.27, 12.693], [6.562, 4.777, 5.988], [2.916, 4.196, 14.27], [9.472, 4.156, 10.606], [9.045, 9.75, 9.302], [9.449, 0.382, 8.246], [4.343, 6.039, 6.312], [8.344, 2.953, 5.509], [8.491, 4.296, 11.911], [5.76, 2.784, 10.021], [6.182, 9.266, 12.27], [0.892, 5.282, 7.182], [4.426, 1.811, 6.27], [4.299, 2.592, 7.693], [5.72, 2.302, 5.422], [6.866, 1.242, 26.858], [-0.113, 2.238, 23.198], [1.613, 0.098, 27.278], [-0.117, 7.534, 23.163], [3.365, 1.248, 26.858], [1.526, 4.668, 17.037], [8.706, -0.277, 21.902], [1.61, 5.352, 27.286], [-0.137, 2.502, 25.279], [8.613, 7.792, 27.227], [1.609, 3.64, 23.612], [8.743, -0.145, 19.707], [3.431, 2.367, 23.11], [5.118, 0.098, 27.281], [8.656, 6.432, 23.414], [3.312, 0.896, 21.643], [8.581, 1.141, 23.362], [6.84, 2.516, 23.172], [1.764, 9.524, 19.961], [-0.139, 5.027, 25.471], [3.361, 6.502, 26.856], [1.618, 4.828, 21.89], [8.614, 9.159, 25.749], [2.824, 7.908, 19.811], [6.892, 7.731, 23.116], [5.136, 3.522, 23.73], [8.637, 5.023, 21.98], [6.891, 9.28, 21.734], [8.611, 5.35, 27.288], [-0.138, 1.245, 26.859], [5.114, 9.163, 25.753], [7.612, 2.832, 18.322], [5.113, 5.354, 27.285], [-0.172, 6.201, 21.382], [0.067, 6.842, 14.809], [5.417, 1.15, 22.931], [6.866, -0.223, 25.46], [5.112, 2.54, 27.233], [8.614, 2.536, 27.241], [1.612, 9.166, 25.749], [1.61, 7.793, 27.221], [-0.138, 7.753, 25.268], [6.864, 6.499, 26.858], [-0.138, -0.22, 25.463], [8.613, 3.909, 25.766], [6.872, 2.5, 25.28], [5.109, 7.794, 27.227], [5.091, 8.87, 23.58], [3.364, 7.754, 25.269], [4.664, 4.209, 16.614], [1.581, -0.265, 21.823], [1.671, 8.887, 23.542], [8.377, 9.969, 13.44], [4.98, -0.352, 21.708], [6.632, 4.089, 21.662], [6.868, 7.749, 25.271], [3.362, 5.026, 25.472], [1.572, 1.162, 23.38], [3.366, -0.22, 25.465], [5.113, 3.914, 25.763], [1.615, 2.539, 27.233], [4.73, 7.308, 16.052], [8.545, 3.729, 23.589], [3.419, 8.816, 21.65], [-0.139, 6.501, 26.855], [-0.198, 8.981, 21.784], [3.296, 7.469, 23.178], [8.612, 0.093, 27.279], [8.592, 8.921, 23.611], [6.865, 5.026, 25.472], [1.61, 3.912, 25.762], [3.365, 2.502, 25.276], [10.341, 8.616, 16.683], [3.388, 3.855, 21.782], [5.106, 6.411, 22.899], [3.379, 1.306, 18.424], [3.565, 2.926, 11.694], [1.561, 6.321, 23.384], [1.473, 4.552, 19.733], [5.45, 1.651, 16.57], [4.709, 5.199, 10.927], [7.245, 6.832, 16.564], [7.372, 3.999, 15.642], [3.064, 4.755, 12.197], [3.751, 9.004, 13.379], [8.617, 0.226, 17.069], [2.144, 7.296, 16.134], [7.184, 6.513, 21.404], [7.272, 5.342, 11.712], [3.754, -0.303, 15.785], [4.636, 0.123, 17.766], [9.292, 5.258, 17.431], [3.514, 8.657, 18.004], [-0.065, 2.382, 18.599], [6.105, 0.805, 13.777], [5.913, 1.923, 11.892], [7.729, 1.822, 21.092], [-0.193, 3.65, 21.754], [9.013, 2.152, 19.67], [1.669, 5.933, 13.006], [1.065, 7.149, 18.968], [8.696, 9.185, 17.941], [2.903, 6.39, 21.286], [8.618, 10.327, 10.784], [5.349, 5.532, 20.96], [7.696, 2.841, 12.077], [6.393, 5.318, 18.885], [0.525, 4.841, 14.504], [4.968, 7.199, 20.166], [4.249, 3.831, 19.334], [4.252, 2.652, 15.126], [2.908, 4.018, 18.104], [1.617, 1.591, 11.794], [8.87, 4.56, 19.891], [6.971, 4.631, 17.247], [8.819, 7.634, 18.963], [5.24, -0.122, 19.714], [-0.256, 5.773, 19.038], [-0.116, 1.025, 21.426], [3.423, 6.209, 18.194]]}, "run_times": ["melt and quench of 2 cells with the learned potential PET-MAD, 64 runs (192 atoms): 3,184 to 7,906 s each on 4 vCPUs (AMD EPYC, Intel Xeon).", "r²SCAN relaxation, 128 runs (192 atoms): 1,016 to 10,690 s each on 16 vCPUs (AMD EPYC, Intel Xeon).", "HSE06 single point, 4 runs (192 atoms): 844 to 1,442 s each on 16 vCPUs (AMD EPYC)."]}